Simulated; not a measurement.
{"formula": "RaCeMn2O5", "space_group": "P4/mmm", "property": "magnetic ground state among collinear orders", "method": {"name": "r²SCAN+U (U = 1 eV on Ce and 1.7 eV on Mn)", "program": "dft", "known_error": "On oxides and halides with a U in our tests, it told rightly whether a magnet has a net moment or is an antiferromagnet in 158 of 184, missed measured ordered moments by 0.3 μB on average, and gave an order to 10 of 11 that really have none."}, "notes": ["The moments are spins alone, and a site's is that within a sphere whose radius is about 0.4 of its atom's shortest bond.", "The values with spin–orbit coupling rest on a further run, with no atom moved and the spins started along c. All the others leave it out. A small change in Ce's spin doesn't show that the coupling matters little.", "The polarisation is averaged over about 0.1 eV.", "Moments that are too large can reverse the polarisation's sign, as they do in iron.", "Nearly all the compounds of Ra from which the hull is built are copies of like elements' compounds, so a missing competing phase is likelier than usual."], "caution": "Some of these results are doubtful; see the notes after them.", "structure": {"cell": {"a": 4.029, "c": 7.764}, "sites": [["Ra", "1a", 0, 0, 0], ["Ce", "1b", 0, 0, 0.5], ["Mn", "2h", 0.5, 0.5, 0.2631], ["O", "1c", 0.5, 0.5, 0], ["O", "4i", 0, 0.5, 0.3123]], "relaxed_in": "r²SCAN+U (U = 1 eV on Ce and 1.7 eV on Mn)", "starting_structure": "a guess, made by putting other elements into another crystal's structure, with its cell estimated from like compounds, by learned potentials and a fit to DFT's volumes"}, "values": {"magnetic_order": "ferrimagnetic", "kind_of_order_is_decided_in_this_method": false, "net_moment_μB_per_formula_unit": 0.71, "magnetisation_T": 0.066, "site_moments_μB": {"Ce": 0.7, "Mn": [3.82, -3.82]}, "spin_polarisation_at_fermi_level_percent": 80, "with_spin_orbit": {"sizes_of_spin_moments_μB": {"Ce": 0.67, "Mn": 3.82}, "net_spin_moment_μB_per_formula_unit": 0.67}, "without_it_on_the_same_k_points": {"sizes_of_spin_moments_μB": {"Ce": 0.69, "Mn": 3.82}, "net_spin_moment_μB_per_formula_unit": 0.69}, "list_of_orders": [{"order": "the ground state's order (spins opposed in all of the Mn–Mn pairs at 3.74 Å, none at 4.03 Å, all at 4.11 Å and half of the Ce–Mn pairs at 3.41 Å)", "energy_meV_per_magnetic_atom": -48}, {"order": "spins opposed in all of the Mn–Mn pairs at 3.74 Å, none at 4.03 Å, none at 4.11 Å and half of the Ce–Mn pairs at 3.41 Å", "energy_meV_per_magnetic_atom": -27}, {"order": "spins opposed in none of the Mn–Mn pairs at 3.74 Å, none at 4.03 Å, all at 4.11 Å and all of the Ce–Mn pairs at 3.41 Å", "energy_meV_per_magnetic_atom": -25}, {"order": "Ce opposed to Mn (spins opposed in none of the Mn–Mn pairs at 3.74 Å, none at 4.03 Å, none at 4.11 Å and all of the Ce–Mn pairs at 3.41 Å)", "energy_meV_per_magnetic_atom": -3.5}, {"order": "parallel spins", "energy_meV_per_magnetic_atom": 0}, {"order": "spins opposed in none of the Mn–Mn pairs at 3.74 Å, all at 4.03 Å, all at 4.11 Å and half of the Ce–Mn pairs at 3.41 Å", "energy_meV_per_magnetic_atom": 85}]}, "ground_state": {"method": "r²SCAN+U", "program": "dft", "energy_above_hull_meV_per_atom": 0}, "notes_on_the_results": {"notes": ["By their coarse meshes of k-points, the list's energies can be several meV off.", "The magnetic order is undecided, since most of the net moment is that of Ce spins, alone or in chains or layers, on which the other spins' couplings largely cancel, and no order was obtained that differs only in that these alternate. The values are for the one that ends lowest. Mn spins are opposed in all of the Mn–Mn pairs at 3.68 Å and in none at 4.03 Å. The pairs of Mn spins that O bridges at over 140° are Mn–O–Mn at 4.03 Å (159°), all parallel; and Mn–O–Mn at 4.09 Å (180°), all opposed.", "This is the lowest state found from 14 collinear starts. The list's distances and energies, per Ce or Mn atom, are from rougher runs with fewer k-points, on the structure relaxed from parallel spins. With the two compared states relaxed and with the full k-points, this state lies 50 meV per Ce or Mn atom below parallel spins. The list leaves out further states, from −22 up.", "The electrons with a U may settle in several states, and this is the lowest that a search found in this cell. The orbitals with a U have less symmetry than the starting structure, and the atoms were free to follow. The moment on Ce is the spin alone, without the orbital moment, which opposes the spin and is usually larger. A run that starts from free atoms' orbitals, with high parallel spins, ends instead in another metallic state. Before DFT's relaxation, which may have begun from a structure that a learned potential had relaxed, that lies 24 meV per atom above the lowest state that a search of the orbitals finds.", "The crystal comes out as a metal with its U, which suits insulators: a U favours moments, and an order of charges or orbitals that would open a gap can be missed."]}}